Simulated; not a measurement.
{"formula": "V3Ga", "space_group": "Pm-3n", "property": "phonon-limited electrical resistivity", "method": {"name": "An attempt at harmonic phonons and their coupling to each spin's electrons by linear response in PBEsol, without spin–orbit coupling", "program": "dft", "known_error": "It leaves out magnons and disorder of the spins, and in our tests it gave 0.24 to 0.79 times the measured resistivities of seven magnets that are ordered at 300 K, and Fe's current a polarisation of 21%, against 77% measured in a film (arXiv:2412.20531)."}, "notes": ["It's in PBEsol since we don't run r²SCAN's linear response on magnets.", "The remaining notes are on the crystal's structure and ground state.", "A real form can lie above another if it is made at high pressure or temperature. DFT can also misrank two forms, as r²SCAN puts rutile above anatase, and hcp Co above bcc.", "r²SCAN can give a metal moments that are too large, or that the real one lacks, and can choose the wrong order."], "caution": "The crystal's structure or ground state is in some doubt; see the notes after the results.", "structure": {"cell": {"a": 4.815}, "sites": [["V", "6c", 0.25, 0, 0.5], ["Ga", "2a", 0, 0, 0]], "relaxed_in": "r²SCAN", "starting_structure": "a calculated one from the Materials Project"}, "values": {"resistivity_300K_microohm_cm": null}, "ground_state": {"method": "r²SCAN", "program": "dft", "energy_above_hull_meV_per_atom": 29, "magnetic_order": "antiferromagnetic"}, "notes_on_the_results": {"notes": ["No value is given. PBEsol loses its moments, so the response would be of another state than the ground state's. Either state may be the real one.", "The remaining notes are on the crystal's structure and ground state.", "The crystal lies 29 meV per atom above another structure of this formula, one from our own calculations in space group Fm-3m.", "In its magnetic order, a distortion strains the crystal by up to 0.8% and shifts atoms by up to 0.05 Å, which is averaged out in the structure that is given."]}, "run_times": {"this_property": ["PBEsol single point, 3 runs (8 atoms): from 5 s (864 k-points) to 1.8 min (864 k-points, spin-polarised) on 4 vCPUs (Intel Xeon), summing to 2.0 min.", "PBEsol relaxation (8 atoms, 500 k-points, 9 steps): 19 s on 4 vCPUs (Intel Xeon).", "Together these used 9.3 vCPU-minutes."]}}